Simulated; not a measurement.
{"formula": "ZrGe2O6", "space_group": "C2/c", "property": "electric field gradients and quadrupole couplings", "method": {"name": "r²SCAN", "program": "dft", "known_error": "In our tests on 74 crystals, 83 quadrupole couplings of various elements lay typically 10% from the measured ones, and within 25% four times in five, though small ones can be far off."}, "notes": ["The gradients are for atoms at rest. Vzz is the tensor's principal value of largest size. A coupling is the size of eQVzz/h, for the isotope's tabulated quadrupole moment Q (Stone, IAEA, INDC(NDS)-0833, 2021). A site's number counts its element's sites in the structure's order.", "The remaining notes are on the crystal's structure and ground state.", "The gap in r²SCAN is typically 20 to 30% too narrow, by our tests."], "structure": {"cell": {"a": 10.239, "b": 9.358, "c": 5.659, "beta": 109.38}, "sites": [["Zr", "4e", 0, 0.1094, 0.25], ["Ge", "8f", 0.2014, 0.4182, 0.2507], ["O", "8f", 0.1159, 0.0618, 0.6303], ["O", "8f", 0.1339, 0.492, 0.9538], ["O", "8f", 0.1455, 0.2426, 0.23]], "relaxed_in": "r²SCAN", "starting_structure": "a calculated one from the Alexandria database"}, "values": {"sites": {"Zr": {"Vzz_1e21_V_per_m2": -5.38, "asymmetry": 0.67, "isotope": "91Zr", "quadrupole_coupling_size_MHz": 22.9, "highest_NQR_line_MHz": 6.39}, "Ge": {"Vzz_1e21_V_per_m2": 4.68, "asymmetry": 0.31, "isotope": "73Ge", "quadrupole_coupling_size_MHz": 22.2, "highest_NQR_line_MHz": 3.66}, "O1": {"Vzz_1e21_V_per_m2": 8.43, "asymmetry": 0.33, "Vzz_axis": "towards a neighbouring Ge", "isotope": "17O", "quadrupole_coupling_size_MHz": 5.22, "highest_NQR_line_MHz": 1.53}, "O2": {"Vzz_1e21_V_per_m2": 13.0, "asymmetry": 0.44, "Vzz_axis": "at 21° to its shortest bond (to Ge)", "isotope": "17O", "quadrupole_coupling_size_MHz": 8.02, "highest_NQR_line_MHz": 2.33}, "O3": {"Vzz_1e21_V_per_m2": 8.89, "asymmetry": 0.02, "Vzz_axis": "towards a neighbouring Ge", "isotope": "17O", "quadrupole_coupling_size_MHz": 5.5, "highest_NQR_line_MHz": 1.65}}}, "ground_state": {"method": "r²SCAN", "program": "dft", "energy_above_hull_meV_per_atom": 69, "magnetic_order": "none"}, "notes_on_the_results": {"notes": ["By Löwdin's projections, O1's p orbital along the axis of Vzz holds 1.55 electrons, and the two across it 1.76 each on average; O2's p orbital along the axis of Vzz holds 1.48 electrons, and the two across it 1.80 each on average; O3's p orbital along the axis of Vzz holds 1.53 electrons, and the two across it 1.75 each on average. These counts move charge from anions to cations, so they compare only between sites with like neighbours, and to about 0.03 electron. In our tests such counts followed large changes of a gradient, but not always those of about 10%."]}, "run_times": {"this_property": ["r²SCAN single point with electric field gradients (18 atoms, 144 k-points): 8 s on 16 vCPUs (AMD EPYC).", "r²SCAN single point (18 atoms, 144 k-points): 10 s on 16 vCPUs (AMD EPYC).", "Together these used 4.8 vCPU-minutes."]}}